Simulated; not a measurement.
{"molecule": "Ru(CO)(NH3)", "what": "How ammine(carbonyl)ruthenium ionises, takes up an electron and breaks into ions, in the gas", "formula": "CH3NORu", "ligands": {"CO": "carbonyl", "NH3": "ammine"}, "about": "Each species is calculated as one molecule in vacuum, in its lowest form found. Molecules are chosen to fill series, and some have never been made.", "series": ["The ions of M(CO)(NH3), in the gas", "The ions of Ru(CO)L (L neutral), in the gas", "The ions of Ru(CO)ₙ(NH3), in the gas", "Ions by the loss of CO from M(CO)(NH3), in the gas", "Ions by the loss of CO from Ru(CO)L (L neutral), in the gas", "Ions by the loss of CO from Ru(CO)ₙ(NH3), in the gas", "Ions by the loss of NH3 from M(CO)(NH3), in the gas", "Ions by the loss of L from Ru(CO)L (L neutral), in the gas", "Ions by the loss of NH3 from Ru(CO)ₙ(NH3), in the gas"], "method": {"program": "PySCF 2.15.1, with density fitting. Our own code converges most of its orbitals, by direct minimisation, moves the atoms, and does some of its sums in a faster order.", "structures": "Relaxed in ωB97X-D3(BJ) and def2-TZVP (def2-SVP on C and H past 12 atoms), with core potentials beyond Kr, and with diffuse s and p functions for an anion. Differences of its forces gave the harmonic vibrations. Hirshfeld's charges and spins rest on spherical, spin-restricted Hartree–Fock atoms in their ground configurations, with fractional fillings.", "search": "A neutral's shapes, conformers and spins were searched with the learned potential OrbMol-v2, and then with DFT. Each ion was relaxed in its likely spins, first in def2-SVP, from the neutral's structure, from forms that the potential proposed and, with up to 8 atoms, from stretched and bent ones. It's the lowest form that any start reached, even if its bonds changed. Other isomers weren't searched for, and may lie lower.", "energies": "Differences of single points on those structures, with all electrons and scalar relativity (X2C), in x2c-TZVPPall with diffuse s, p and d functions (on H, x2c-TZVPall with a diffuse s). Each electronic state is the lowest found in ωB97X-D3(BJ), and the other methods start from it. Open shells are unrestricted, and so is a singlet where that was found to lower it. The main method is ωB97M-V, whose VV10 term is added after convergence, and B2GP-PLYP is a double hybrid. Each species has the spin that is lowest in ωB97M-V, unless all three other functionals put another lower. PBE0, and r²SCAN more so, tend to spread a hole or an extra electron too widely, which makes such ions too stable. An anion counts only if it holds its electron, in ωB97M-V and at its own structure, since the energy of one that doesn't depends on the basis.", "CCSD(T)": "On BHandHLYP's determinant of the same state, in x2c-QZVPPall with diffuse s to f functions (on H, x2c-TZVPPall with diffuse s and p). The empty orbitals are cut to the natural ones with fillings over about 10⁻⁴, and MP2 adds the rest. The valence is correlated, with the outer core of groups 1 to 12 and the filled d shell of groups 13 and 14. It isn't extrapolated to a complete basis.", "shared_terms": "Every method's value includes the same spin–orbit shift, from two-component X2C with Boettger's screening, in a split-valence basis, with 30% exact and 70% non-collinear Slater exchange, whose spin part is scaled where a transition metal's spin would otherwise change. In tests that scaling itself lowered a state by up to 0.14 eV (2% of an ionisation energy), and which states had it isn't recorded. The shift can also miss much of a degenerate level's lowering, which matters most in small radicals of heavy metals. Adiabatic values and thresholds are for 0 K, with the same unscaled zero-point energies. Vertical ones have none. An affinity is positive where the anion lies below the neutral.", "neutrals_whose_search_was_refined_in_PBE0-D3(BJ)_in_dft": ["CO", "NH3"]}, "checks_against_measurements": ["On 24 measured vertical ionisation energies of transition metals' compounds (d⁰ and d¹⁰ halides and oxides, metallocenes and two carbonyls), ωB97M-V is off by a mean of 0.22 eV (2.3%), which passes the limit of 5% that was set beforehand, as do its trends. It had no case like this one, so this counts as unchecked.", "On 23 measured adiabatic ionisation energies of transition metals' compounds (small oxides, carbonyls, Cp compounds and three monofluorides), ωB97M-V is off by a mean of 0.22 eV (2.9%), which passes the limit of 5% that was set beforehand, as do its trends. It had no case like this one, so this counts as unchecked.", "On 36 measured adiabatic electron affinities of transition metals' compounds (mostly oxides and carbonyls, with only two halides), ωB97M-V is off by a mean of 0.20 eV (9.8%), which passes the limit of 12% that was set beforehand, as do its trends. It had no case like this one, so this counts as unchecked.", "On 14 measured vertical detachment energies (two thirds of them of metal halides' closed-shell anions), ωB97M-V is off by a mean of 0.13 eV (2.7%), but that is too few to judge. It gave no value for 1 more. Its mean signed error is -2.0%, and its largest is 0.22 eV. Its differences between related molecules are 17% off, and 5 of the 5 that are clearly not zero have the right sign. The other methods' mean errors are PBE0-D3(BJ) 11.1% on 14, r²SCAN-D4 15.0% on 14, B2GP-PLYP-D3(BJ) 5.4% on 14, CCSD(T) 1.2% on 14.", "On 16 measured thresholds of dissociative ionisation (of halomethanes, three hydrides and three carbonyls), ωB97M-V is off by a mean of 0.25 eV (2.1%), which passes the limit of 3% that was set beforehand, as do its trends. It had no case like this one, so this counts as unchecked.", "Vertical affinities and the other thresholds have no check of their own."], "check_of_the_search": "120 of these molecules, of up to 25 atoms, were drawn at random and calculated again from other starts, with twice the search. Of 63 main-group ones, 59 kept their ionisation energies and adiabatic affinity within 0.05 eV (about 0.5% of an ionisation energy), and in 1 a value changed by over 0.2 eV or only one search found the ion. Of 57 with a transition metal, 54 kept their ionisation energies and adiabatic affinity within 0.05 eV (about 0.5% of an ionisation energy), and in none a value changed by over 0.2 eV or only one search found the ion.", "check_in_a_second_code": "Psi4 1.11 repeated ωB97M-V's single points for 56 small molecules drawn at random, from its own first guess and with no search for the electronic state. Of 99 adiabatic ionisation energies and affinities, 88 agree within 0.02 eV (about 0.2% of an ionisation energy, or 1% of an affinity), and 9 differ by over 0.1 eV. In 8 of those Psi4's total energies are the higher, as they would be if it stopped in a higher state. The median difference is 0.3 meV. ", "doubts": ["Some of these results are doubtful; see the notes after them."], "ionisation": {"vertical_ionisation_energy": {"eV": {"ωB97M-V": 6.69, "PBE0-D3(BJ)": 6.72, "r²SCAN-D4": 6.85, "B2GP-PLYP-D3(BJ)": 6.87, "CCSD(T)": 6.71}, "agreement": "They agree on its sign, and span 0.18 eV (3% of ωB97M-V's).", "of_which_eV": {"spin–orbit": 0.02}}, "adiabatic_ionisation_energy": {"eV": {"ωB97M-V": 6.48, "PBE0-D3(BJ)": 6.6, "r²SCAN-D4": 6.78, "B2GP-PLYP-D3(BJ)": 6.76, "CCSD(T)": 6.61}, "agreement": "They agree on its sign, and span 0.30 eV (5% of ωB97M-V's).", "of_which_eV": {"zero-point": 0.03, "spin–orbit": 0.02}}, "the_ion's_relaxation_from_the_neutral's_structure_in_ωB97M-V_eV": -0.24, "the_orbital_that_is_emptied_in_ωB97M-V": {"percent_on": {"Ru 4d": 100}, "rms_radius_Å": 1.1, "without_that_electron_it_is_a": "quartet"}}, "attachment": {"vertical_electron_affinity": {"eV": {"ωB97M-V": 0.51, "PBE0-D3(BJ)": 0.64, "B2GP-PLYP-D3(BJ)": 0.51, "CCSD(T)": 0.78}, "of_which_eV": {"spin–orbit": 0.01}}, "anion's_vertical_detachment_energy": {"eV": {"ωB97M-V": 0.65, "PBE0-D3(BJ)": 0.74}, "of_which_eV": {"spin–orbit": 0.01}}, "the_extra_electron's_orbital_in_the_relaxed_anion_in_ωB97M-V": {"percent_on": {"Ru 5s": 61, "Ru 4d": 27, "beyond the free atoms' filled and partly filled shells": 6}, "rms_radius_Å": 2.6, "without_that_electron_it_is_a": "triplet"}}, "breaking": {"a_threshold_is": "The least energy that an electron has to bring, for two parts at rest in their lowest forms. An ion can appear later than that, since no barrier or rate of breaking is calculated, and attachment happens only at the molecule's resonances, which aren't calculated either. A negative threshold means that the step gives out energy. To break a bond into neutrals or an ion pair, an electron usually has to excite the molecule first, which can take several eV more than the energy given. Only the breaks that are listed were calculated, and another, such as one within a ligand or the loss of H2 or HX, may need less.", "breaks": [{"parts": [{"species": "Ru(NH3)", "name": "ammineruthenium", "spins": {"Ru(NH3)": "quintet", "Ru(NH3)⁺": "quartet", "Ru(NH3)⁻": "quartet"}, "in_ωB97M-V_eV": {"adiabatic ionisation energy": 5.41}, "notes": ["Ru(NH3)⁻ has 1 stretched or broken Ru–N bond (3.44 Å). Without the long bond, its pieces are Ru (Hirshfeld charge -0.86) and NH3 (Hirshfeld charge -0.14).", "In the search's def2-SVP, the lowest form with the neutral's bonds is a quartet 0.4 eV higher, which may not be a minimum."]}, {"species": "CO", "name": "carbon monoxide", "spins": {"CO": "singlet", "CO⁺": "doublet"}, "in_ωB97M-V_eV": {"adiabatic ionisation energy": 14.21}, "notes": ["No form of CO⁻ was found that holds its electron and lies less than 1 eV above CO, in ωB97X-D3(BJ) and without zero-point energy."]}], "thresholds": [{"bond dissociation energy at 0 K": "Ru(CO)(NH3) → Ru(NH3) + CO", "eV": {"ωB97M-V": 2.66, "PBE0-D3(BJ)": 2.93, "r²SCAN-D4": 3.22, "B2GP-PLYP-D3(BJ)": 3.06, "CCSD(T)": 2.79}, "agreement": "They agree on its sign, and span 0.56 eV (21% of ωB97M-V's).", "of_which_eV": {"zero-point": -0.11, "spin–orbit": -0.01}}, {"dissociative ionisation": "e⁻ + Ru(CO)(NH3) → Ru(NH3)⁺ + CO + 2 e⁻", "eV": {"ωB97M-V": 8.07, "PBE0-D3(BJ)": 8.6, "r²SCAN-D4": 9.02, "B2GP-PLYP-D3(BJ)": 8.65, "CCSD(T)": 8.46}, "agreement": "They agree on its sign, and span 0.95 eV (12% of ωB97M-V's).", "of_which_eV": {"zero-point": -0.06, "spin–orbit": 0.0}}, {"dissociative ionisation": "e⁻ + Ru(CO)(NH3) → Ru(NH3) + CO⁺ + 2 e⁻", "eV": {"ωB97M-V": 16.88, "PBE0-D3(BJ)": 16.91, "r²SCAN-D4": 17.05, "B2GP-PLYP-D3(BJ)": 17.09, "CCSD(T)": 16.79}, "agreement": "They agree on its sign, and span 0.30 eV (2% of ωB97M-V's).", "of_which_eV": {"zero-point": -0.1, "spin–orbit": -0.01}}, {"of_which_eV": {"zero-point": -0.17, "spin–orbit": -0.01}}, {"eV": {"ωB97M-V": 16.12, "PBE0-D3(BJ)": 16.29, "r²SCAN-D4": 16.41, "B2GP-PLYP-D3(BJ)": 16.4, "CCSD(T)": 15.95}, "agreement": "They agree on its sign, and span 0.46 eV (3% of ωB97M-V's).", "of_which_eV": {"zero-point": -0.16, "spin–orbit": -0.01}}]}, {"parts": [{"species": "Ru(CO)", "name": "carbonylruthenium", "spins": {"Ru(CO)": "triplet", "Ru(CO)⁺": "quartet", "Ru(CO)⁻": "doublet"}, "in_ωB97M-V_eV": {"adiabatic ionisation energy": 7.4}}, {"species": "NH3", "name": "ammonia", "spins": {"NH3": "singlet", "NH3⁺": "doublet"}, "in_ωB97M-V_eV": {"adiabatic ionisation energy": 10.12}, "notes": ["No form of NH3⁻ was found that holds its electron and lies less than 1 eV above NH3, in ωB97X-D3(BJ) and without zero-point energy."]}], "thresholds": [{"bond dissociation energy at 0 K": "Ru(CO)(NH3) → Ru(CO) + NH3", "eV": {"ωB97M-V": 1.16, "PBE0-D3(BJ)": 1.22, "r²SCAN-D4": 1.25, "B2GP-PLYP-D3(BJ)": 1.28, "CCSD(T)": 1.27}, "agreement": "They agree on its sign, and span 0.12 eV (10% of ωB97M-V's).", "of_which_eV": {"zero-point": -0.11, "spin–orbit": 0.0}}, {"dissociative ionisation": "e⁻ + Ru(CO)(NH3) → Ru(CO)⁺ + NH3 + 2 e⁻", "eV": {"ωB97M-V": 8.56, "PBE0-D3(BJ)": 8.81, "r²SCAN-D4": 9.04, "B2GP-PLYP-D3(BJ)": 8.97, "CCSD(T)": 8.8}, "agreement": "They agree on its sign, and span 0.48 eV (6% of ωB97M-V's).", "of_which_eV": {"zero-point": -0.11, "spin–orbit": 0.02}}, {"dissociative ionisation": "e⁻ + Ru(CO)(NH3) → Ru(CO) + NH3⁺ + 2 e⁻", "eV": {"ωB97M-V": 11.28, "PBE0-D3(BJ)": 11.24, "r²SCAN-D4": 11.18, "B2GP-PLYP-D3(BJ)": 11.33, "CCSD(T)": 11.4}, "agreement": "They agree on its sign, and span 0.22 eV (2% of ωB97M-V's).", "of_which_eV": {"zero-point": -0.15, "spin–orbit": 0.0}}, {"eV": {"ωB97M-V": 0.25, "PBE0-D3(BJ)": 0.19, "r²SCAN-D4": 0.05, "B2GP-PLYP-D3(BJ)": 0.21, "CCSD(T)": -0.06}, "of_which_eV": {"zero-point": -0.11, "spin–orbit": -0.01}}, {"eV": {"ωB97M-V": 10.37, "PBE0-D3(BJ)": 10.21, "r²SCAN-D4": 9.98, "B2GP-PLYP-D3(BJ)": 10.26, "CCSD(T)": 10.07}, "agreement": "They agree on its sign, and span 0.39 eV (4% of ωB97M-V's).", "of_which_eV": {"zero-point": -0.16, "spin–orbit": -0.01}}]}], "notes": ["In ωB97M-V the lowest dissociative ionisation here is e⁻ + Ru(CO)(NH3) → Ru(NH3)⁺ + CO + 2 e⁻, at 8.07 eV. It's the lowest in the other methods too.", "In ωB97M-V the lowest dissociative attachment here is e⁻ + Ru(CO)(NH3) → Ru(CO)⁻ + NH3, at 0.25 eV. It's the lowest in the other methods too."]}, "structures": [{"species": "Ru(CO)(NH3)", "spin": "triplet", "⟨S²⟩_in_ωB97M-V": 2.01, "spins_relaxed": ["singlet", "triplet"], "electronic_energies_of_other_low_spins_over_this_one_eV": {"singlet": {"ωB97M-V": 0.3, "PBE0-D3(BJ)": 0.34, "r²SCAN-D4": 0.36, "B2GP-PLYP-D3(BJ)": 0.32, "note": "This is a mixture of spins (⟨S²⟩ is 1.00 in ωB97M-V), so the pure singlet's gap may differ much. It's probably about twice as large."}}, "starts_relaxed": {"by the learned potential": 50, "by DFT": 12}, "in_ωB97X-D3(BJ)": {"parts": [{"part": "Ru", "count": 1, "Hirshfeld_charge_e": 0.06, "Hirshfeld_spin": 1.97}, {"part": "CO", "count": 1, "distances_Å": {"Ru–C": 1.827}, "Hirshfeld_charge_e": -0.27, "Hirshfeld_spin": 0.0}, {"part": "NH3", "count": 1, "distances_Å": {"Ru–N": 2.24}, "Hirshfeld_charge_e": 0.22, "Hirshfeld_spin": 0.04}], "angles_degrees": {"C–Ru–N": [179]}, "zero_point_energy_eV": 1.254, "harmonic_wavenumbers_cm⁻¹": "52 96 352 427 434 483 542 568 1204 1659 1666 2029 3500 3604 3607", "atoms_Å": "Ru 0.000 0.000 0.000; C -0.790 -0.930 1.360; O -1.295 -1.518 2.220; N 0.947 1.145 -1.676; H 0.394 1.092 -2.525; H 1.872 0.788 -1.894; H 1.051 2.128 -1.444"}}, {"species": "Ru(CO)(NH3)⁺", "spin": "quartet", "⟨S²⟩_in_ωB97M-V": 3.76, "spins_relaxed": ["doublet", "quartet"], "electronic_energies_of_other_low_spins_over_this_one_eV": {"doublet": {"ωB97M-V": 0.13, "PBE0-D3(BJ)": 0.22, "r²SCAN-D4": 0.15, "B2GP-PLYP-D3(BJ)": 0.22}}, "starts_relaxed": {"by the learned potential": 36, "by DFT": 9}, "in_ωB97X-D3(BJ)": {"parts": [{"part": "Ru", "count": 1, "Hirshfeld_charge_e": 0.62, "Hirshfeld_spin": 2.96}, {"part": "CO", "count": 1, "distances_Å": {"Ru–C": 1.957}, "Hirshfeld_charge_e": 0.07, "Hirshfeld_spin": 0.02}, {"part": "NH3", "count": 1, "distances_Å": {"Ru–N": 2.199}, "Hirshfeld_charge_e": 0.31, "Hirshfeld_spin": 0.03}], "angles_degrees": {"C–Ru–N": [180]}, "zero_point_energy_eV": 1.284, "harmonic_wavenumbers_cm⁻¹": "106 107 388 403 412 412 674 674 1346 1673 1673 2235 3477 3564 3564", "atoms_Å": "Ru 0.000 0.000 0.000; C -0.834 -0.976 1.477; O -1.315 -1.537 2.326; N 0.935 1.098 -1.661; H 0.437 0.982 -2.542; H 1.893 0.804 -1.841; H 0.978 2.103 -1.496"}}, {"species": "Ru(CO)(NH3)⁻", "spin": "doublet", "⟨S²⟩_in_ωB97M-V": 0.83, "spins_relaxed": ["doublet", "quartet"], "starts_relaxed": {"by the learned potential": 36, "by DFT": 8}, "in_ωB97X-D3(BJ)": {"parts": [{"part": "Ru", "count": 1, "Hirshfeld_charge_e": -0.48, "Hirshfeld_spin": 1.19}, {"part": "CO", "count": 1, "distances_Å": {"Ru–C": 1.783}, "Hirshfeld_charge_e": -0.51, "Hirshfeld_spin": -0.08}, {"part": "NH3", "count": 1, "distances_Å": {"Ru–N": 2.204}, "Hirshfeld_charge_e": -0.01, "Hirshfeld_spin": -0.12}], "angles_degrees": {"C–Ru–N": [179]}, "zero_point_energy_eV": 1.202, "harmonic_wavenumbers_cm⁻¹": "19i 88 249 364 384 514 576 581 992 1604 1622 1848 3427 3562 3572", "atoms_Å": "Ru 0.000 0.000 0.000; C -0.768 -0.890 1.341; O -1.270 -1.479 2.233; N 0.979 1.103 -1.638; H 0.414 1.919 -1.859; H 1.038 0.495 -2.451; H 1.909 1.392 -1.350"}}], "notes_on_the_results": {"doubts": ["ωB97M-V is 0.39 eV from CCSD(T) for e⁻ + Ru(CO)(NH3) → Ru(NH3)⁺ + CO + 2 e⁻, so the main value is unsure.", "CCSD(T) is unsure, since its triples move it by 0.62 eV for e⁻ + Ru(CO)(NH3) → Ru(NH3)⁺ + CO + 2 e⁻.", "The doublet of Ru(CO)(NH3)⁺ lies too close to its quartet to be sure of its spin.", "In the reference determinant of CCSD(T), Ru(CO)(NH3)⁻ is a mixture of spins (⟨S²⟩ is 1.24, against 0.75 for a pure doublet), which makes CCSD(T) and B2GP-PLYP-D3(BJ) less sure.", "In B2GP-PLYP-D3(BJ), Ru(CO)(NH3)⁻ slid away from the electronic state that it started in.", "The methods disagree on the spin of Ru(NH3): the triplet is lower in ωB97M-V, by up to 0.22 eV. The relaxed Ru(NH3) is taken as the quintet in every method.", "In the reference determinant of CCSD(T), Ru(CO)⁻ is a mixture of spins (⟨S²⟩ is 1.14, against 0.75 for a pure doublet), which makes CCSD(T) and B2GP-PLYP-D3(BJ) less sure.", "In the reference determinant of CCSD(T), Ru(CO)(NH3)⁻ at the neutral's structure is a mixture of spins (⟨S²⟩ is 1.36, against 0.75 for a pure doublet), which makes CCSD(T) and B2GP-PLYP-D3(BJ) less sure.", "In B2GP-PLYP-D3(BJ), Ru(CO)(NH3)⁻ at the neutral's structure slid away from the electronic state that it started in."]}, "run_times": ["search over shapes, conformers and spins, with the learned potential OrbMol-v2, 3 runs (3 to 7 atoms): 12 to 29 s each on 4 vCPUs (AMD EPYC, Intel Xeon).", "ωB97X-D3(BJ) relaxations of a neutral species, with its vibrations, and its single points in four functionals and with spin–orbit coupling, and its ions at that structure, its Hartree–Fock orbitals and its dipole in small fields, in PySCF, 5 runs (2 to 7 atoms): 21 to 1,015 s each on 4 vCPUs (AMD EPYC, Intel Xeon).", "CCSD(T) in a quadruple-zeta basis, in PySCF, 6 runs (7 atoms): 368 to 777 s each on 16 vCPUs (AMD EPYC, Intel Xeon).", "search over the ions' shapes, conformers and spins, with the learned potential OrbMol-v2, 4 runs (3 to 7 atoms): 15 to 38 s each on 4 vCPUs (AMD EPYC).", "ωB97X-D3(BJ) relaxations of a cation, with its vibrations, and its single points in four functionals and with spin–orbit coupling, in PySCF, 5 runs (2 to 7 atoms): 26 to 645 s each on 4 vCPUs (AMD EPYC, Intel Xeon).", "ωB97X-D3(BJ) relaxations of an anion, with its vibrations, and its single points in four functionals and with spin–orbit coupling, in PySCF, 3 runs (3 to 7 atoms): 258 to 975 s each on 4 vCPUs (AMD EPYC, Intel Xeon).", "CCSD(T) in a quadruple-zeta basis, in PySCF, 6 runs (3 to 5 atoms): 103 to 405 s each on 8 vCPUs (AMD EPYC, Intel Xeon).", "CCSD(T) in a quadruple-zeta basis, in PySCF, 4 runs (2 to 4 atoms): 7 to 11 s each on 4 vCPUs (AMD EPYC).", "ωB97X-D3(BJ) relaxations of an anion, in PySCF, 2 runs (2 to 4 atoms): 14 to 21 s each on 4 vCPUs (AMD EPYC)."]}